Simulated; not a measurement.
{"formula": "HfCo2", "space_group": "Fd-3m", "property": "relaxed structure and ground state", "method": {"name": "r²SCAN", "program": "dft", "spin_orbit_shift_from": {"band gap": "r²SCAN+SOC", "formation energy": "r²SCAN+SOC"}, "in_general": "The crystal is relaxed with density functional theory in a plane-wave PAW code, using r²SCAN, a meta-GGA functional, with spin. DFT starts from a learned potential's guess (PET-MAD or PET-OMat) where that lies near the starting structure, and from the starting structure too where the guess goes far. A few collinear magnetic orders are tried wherever a moment survives, and the relaxation keeps the starting symmetry unless such an order lowers it. All this is at 0 K, for perfectly ordered crystals, without zero-point energy, spin–orbit coupling, a Hubbard U or long-range dispersion forces.", "caveats": ["In our tests r²SCAN made most magnetic metals' net moments too large, a few by over half. A weak moment can be several times too large, and even a large one may not be real.", "r²SCAN puts the magnetic metals Cr, Fe and Co too low in energy beside many of their compounds, so one that has been made can seem unstable, most of all where that element is among its competing phases. In our tests, the formation energies of CoSb, Co₂P, Zr₂Co, HfCo₂, FeGe, FeSi and Cr₃Si lay about 0.1 to 0.2 eV per atom above measured ones, but those of Pt's alloys with Cr or Fe (CrPt₃, FePt, FePt₃ and Fe₃Pt) lay about as far below.", "In tests, the formation energies of hafnium's oxides and nitrides differed by up to 0.07 eV per atom between programs that used the same functional."]}, "notes": ["r²SCAN puts the magnetic metals Cr, Fe and Co too low in energy beside many of their compounds, so one that has been made can seem unstable, most of all where that element is among its competing phases. In our tests, the formation energies of CoSb, Co₂P, Zr₂Co, HfCo₂, FeGe, FeSi and Cr₃Si lay about 0.1 to 0.2 eV per atom above measured ones, but those of Pt's alloys with Cr or Fe (CrPt₃, FePt, FePt₃ and Fe₃Pt) lay about as far below.", "In our tests r²SCAN made most magnetic metals' net moments too large, a few by over half. A weak moment can be several times too large, and even a large one may not be real."], "values": {"volume_Å3_per_atom": 13.63, "density_g_per_cm3": 12.03, "formation_energy_eV_per_atom": -0.276, "cohesive_energy_eV_per_atom": 5.55, "band_gap_eV": 0.0, "formation_energy_with_spin_orbit_eV_per_atom": -0.281, "band_gap_with_spin_orbit_eV": 0.0, "magnetic_order": "ferromagnetic", "net_spin_moment_μB_per_formula_unit": 2.04, "largest_atomic_spin_moment_μB": 1.34}, "structure": {"origin_choice": 2, "cell": {"a": 6.89}, "sites": [["Hf", "8a", 0.125, 0.125, 0.125], ["Co", "16d", 0.5, 0.5, 0.5]], "relaxed_in": "r²SCAN", "starting_structure": "a measured one from the Crystallography Open Database", "before_relaxation": {"space_group": "Fd-3m", "origin_choice": 2, "cell": {"a": 6.898}, "sites": [["Hf", "8a", 0.125, 0.125, 0.125], ["Co", "16d", 0.5, 0.5, 0.5]]}}, "measured": ["Measured at an unlisted temperature: a = 6.898 Å (Buschow et al., Journal of the Less-Common Metals 59, 61, 1978; COD 1524140). The relaxed volume is 0.3% smaller."], "notes_on_the_results": {"notes": ["Relaxed HfCo₂: space group Fd-3m, 6 atoms in the primitive cell, 13.63 Å³ per atom, 12.03 g/cm³", "Neighbours: Hf has 12 Co at 2.86 Å and 4 Hf at 2.98 Å. Co has 6 Co at 2.44 Å and 6 Hf at 2.86 Å [icosahedron].", "Formation energy: −0.276 eV per atom, from hcp Hf (space group P6_3/mmc) and ferromagnetic fcc Co (space group Fm-3m, lower in r²SCAN than its usual form).", "Magnetism: ferromagnetic, with a net moment of 2.04 μB per formula unit (μ₀M = 0.581 T). The moments within atomic spheres, whose radii are about 0.4 of each atom's shortest bond and so grow with it, are Hf −0.28, Co 1.34 μB. The opposed moments on Hf are too small to count in the order's name, and over 0.5 μB they would make it ferrimagnetic.", "This is the lowest state found from six collinear starts. On the structure relaxed from parallel spins, rougher runs with fewer k-points give the states these energies in meV per Co, by the share of Co–Co pairs that are opposed: parallel, 0; 1/4 at 2.44 Å and half at 4.22 Å, +76; 1/3 at 2.44 Å and 2/3 at 4.22 Å, +109; 2/3 at 2.44 Å and 2/3 at 4.22 Å (1.1 μB on Co), +131. With each relaxed and with the full k-points, the best other state lies 70 meV per Co higher. The list leaves out further states, from +132 up.", "Band gap (r²SCAN): none, so it is a metal. The density of states at the Fermi level, averaged over about 0.1 eV, is 0.43 per eV per atom. Its spin polarisation is 8%, in favour of the majority spin.", "In r²SCAN it is a metal with spin–orbit coupling and without it. The coupling raises the density of states at the Fermi level by 0.02 per eV per atom, to 0.45.", "Spin moments in μB with the coupling (and without it, on the same k-mesh), started from the ground state's own along c: Hf 0.27 (0.28), Co 1.34 (1.34), net 2.03 (2.02) per formula unit. Orbital moments aren't counted.", "In r²SCAN the coupling lowers the formation energy by 0.005 eV per atom, to −0.281."]}, "run_times": {"this_calculation": ["r²SCAN single point, 11 runs: from 4 s (6 atoms, 7×7×7 k-mesh, light settings) to 33 s (12 atoms, 256 k-points, spin-polarised, light settings) on 4 vCPUs (AMD EPYC), summing to 2.8 min.", "r²SCAN single point (12 atoms, 500 k-points, spin-polarised): 18 s on 16 vCPUs (AMD EPYC).", "r²SCAN relaxation (6 atoms, 8×8×8 k-mesh, spin-polarised, 5 steps): 13 s on 4 vCPUs (AMD EPYC).", "r²SCAN relaxation, 3 runs (spin-polarised): from 9 s (6 atoms, 8×8×8 k-mesh, 2 steps) to 32 s (12 atoms, 256 k-points, 8 steps) on 16 vCPUs, summing to 69 s.", "r²SCAN single point with band energies (6 atoms, 10×10×10 k-mesh, bands at 108 k-points, spin-polarised): 15 s on 4 vCPUs (AMD EPYC).", "r²SCAN single point with density of states (6 atoms, 6×6×6 k-mesh, 12×12×12 k-mesh for the density of states, spin-polarised): 9 s on 4 vCPUs (AMD EPYC).", "r²SCAN+SOC single point with density of states (6 atoms, 6×6×6 k-mesh, 12×12×12 k-mesh for the density of states): 73 s on 16 vCPUs (Intel Xeon).", "Together these used 56 vCPU-minutes."]}}